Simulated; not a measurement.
{"formula": "HfZr8Co2", "space_group": "P-1", "property": "magnetic ground state among collinear orders", "method": {"name": "r²SCAN", "program": "dft", "known_error": "On metals of V to Ni other than oxides and halides in our tests, it told rightly whether a magnet has a net moment or is an antiferromagnet in 82 of 96, made strong magnets' net moments 14% too large on average, and gave moments to 13 of 22 that have no magnetic order. Its competing phases and elements may have used any of our builds. Put on one zero, their energies agreed within 0.13 meV per atom in nine of ten, but about one magnetic run in fifty ended in another state."}, "notes": ["The values leave out spin–orbit coupling.", "r²SCAN puts the magnetic metals Cr, Fe and Co too low in energy beside many of their compounds, so one that has been made can seem unstable, most of all where that element is among its competing phases."], "structure": {"cell": {"a": 5.517, "b": 6.069, "c": 7.826, "alpha": 111.01, "beta": 107.29, "gamma": 93.52}, "sites": [["Hf", "1a", 0, 0, 0], ["Zr", "2i", 0.2309, 0.0762, 0.4427], ["Zr", "2i", 0.2438, 0.3563, 0.8588], ["Zr", "2i", 0.2559, 0.5172, 0.3268], ["Zr", "2i", 0.3592, 0.8278, 0.7658], ["Co", "2i", 0.3148, 0.7674, 0.1316]], "relaxed_in": "r²SCAN", "starting_structure": "a calculated one from the Alexandria database"}, "values": {"magnetic_order": "none", "kind_of_order_is_decided_in_this_method": true, "net_moment_μB_per_formula_unit": 0.0}, "ground_state": {"method": "r²SCAN", "program": "dft", "energy_above_hull_meV_per_atom": 110}, "notes_on_the_results": {"notes": ["No lower state came from starting with parallel or opposed spins."]}}